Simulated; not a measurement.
{"formula": "Na3RuO5", "space_group": "P3_121", "property": "band gap", "method": {"name": "HSE06, without phonons or spin–orbit coupling", "program": "dft", "known_error": "In our one test on a magnet of a 4d or 5d metal HSE06's gap was about 2 eV wider than the measured one, and in 44 magnetic insulators of 3d metals it missed by 0.7 eV on average."}, "notes": ["Whether the gap is direct is judged in the zone of the magnetic cell, which is twice as large as the crystal's primitive cell and folds its bands.", "An atomic sphere holds only a third to three quarters of a 4d or 5d ion's spin.", "The remaining notes are on the crystal's structure and ground state.", "r²SCAN can choose the wrong magnetic order, or give one to a crystal that really has none."], "caution": "The crystal's structure or ground state is in some doubt; see the notes after the results.", "structure": {"cell": {"a": 5.485, "c": 13.36}, "sites": [["Na", "3a", 0.2701, 0, "1/3"], ["Na", "6c", 0.095, 0.3842, 0.919], ["Ru", "3b", 0.3913, 0, "5/6"], ["O", "3b", 0.7092, 0, "5/6"], ["O", "6c", 0.1665, 0.8373, 0.9408], ["O", "6c", 0.1683, 0.6622, 0.7693]], "relaxed_in": "r²SCAN", "starting_structure": "a guess, made by putting other elements into another crystal's structure, and relaxing or resizing it with learned potentials"}, "values": {"band_gap_eV": 2.08, "gap_type": "direct", "least_direct_gap_eV": 2.08, "sizes_of_the_largest_moments_within_atomic_spheres_μB": {"Ru": 0.46}}, "ground_state": {"method": "r²SCAN", "program": "dft", "energy_above_hull_meV_per_atom": 20, "band_gap_eV": 0.71, "magnetic_order": "antiferromagnetic"}, "notes_on_the_results": {"notes": ["The remaining notes are on the crystal's structure and ground state.", "The ground state leaves out spin–orbit coupling, which is strong on Ru, and can change or remove the moments, and with them the order and any gap."]}, "run_times": {"this_property": ["HSE06 single point with band energies (54 atoms, 16 k-points, bands at 5 k-points, spin-polarised): 5.4 min on 32 vCPUs (Intel Xeon)."]}}